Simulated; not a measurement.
{"formula": "In2TiO5", "space_group": "Cmcm", "property": "spin–orbit splittings at the band edges", "method": {"name": "r²SCAN with spin–orbit coupling", "program": "dft", "known_error": "In our tests on 11 semiconductors with no atom heavier than tellurium, r²SCAN's split-off energies were typically 5% under the measured ones (in Carrier and Wei, arXiv:cond-mat/0403409), while its gaps are usually too narrow, and its spin splittings have had only one test against measurement (Sakano et al., arXiv:1205.3005)."}, "notes": ["The bands, and so the gap, were made self-consistent with spin–orbit coupling, with no atom moved.", "The crystal has an inversion, which with time reversal keeps every level twofold, so no band's spins are split.", "Coordinates of k are in the reciprocal axes of the conventional cell.", "The remaining notes are on the crystal's structure and ground state.", "In a wide-gap oxide of Ti, V, Nb, Ta, Mo or W, the gap in r²SCAN is typically 0 to 15% below the measured edge of absorption, by our tests."], "caution": "The crystal's structure or ground state is in some doubt; see the notes after the results.", "structure": {"cell": {"a": 3.903, "b": 10.607, "c": 10.314}, "sites": [["In", "8f", 0, 0.1411, 0.0684], ["Ti", "4c", 0, 0.829, 0.25], ["O", "4c", 0, 0.2719, 0.25], ["O", "8f", 0, 0.05, 0.6221], ["O", "8f", 0, 0.2974, 0.5892]], "relaxed_in": "r²SCAN", "starting_structure": "a calculated one from the Open Quantum Materials Database"}, "values": {"r²SCAN_gap_without_the_coupling_eV": 3.18, "r²SCAN_gap_with_the_coupling_eV": 3.18, "valence_top_at": "near k = (0.53, 0, 0)", "conduction_bottom_at": "near k = (0, 0.08, 0)", "valence_spin_splitting_meV": 0, "valence_spin_splitting_coefficient_α_eV_Å": 0, "conduction_spin_splitting_meV": 0, "conduction_spin_splitting_coefficient_α_eV_Å": 0}, "ground_state": {"method": "r²SCAN", "program": "dft", "energy_above_hull_meV_per_atom": 66, "magnetic_order": "none"}, "notes_on_the_results": {"notes": ["Without the coupling, neither edge is a threefold level that lies clear of the other bands, so no split-off energy is given.", "The remaining notes are on the crystal's structure and ground state.", "Another structure of this formula, one from the Materials Project in space group Pnma, lies 65 meV per atom below the crystal."]}, "run_times": {"this_property": ["r²SCAN+SOC single point with band energies (16 atoms, 48 k-points, with a search for the band edges over many further k-points): 15 s on 16 vCPUs (AMD EPYC)."]}}